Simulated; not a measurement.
{"formula": "Nb2Se3", "space_group": "P2_1/m", "property": "one free layer's structure and bands, and the energy to peel it off the crystal", "method": {"name": "r²SCAN+rVV10", "program": "dft", "known_error": "Layers with moments or a Hubbard U are all but untested against measurement, and in our tests of r²SCAN+rVV10 on others its exfoliation energies lay within the wide scatter of measurements for three crystals and 35% under the one measurement for a fourth, and of gapless layers only graphene has been compared, whose work function it put 0.3 eV too low."}, "notes": ["The layer's values leave out spin–orbit coupling.", "The free layer keeps the order of spins that it has within the crystal, and no other was tried.", "r²SCAN can give a metal moments that the real one lacks, so the layer's may be false, and so may the bands that it has with them.", "The shortest contact between the crystal's layers is Se–Se.", "The layer was relaxed with about 14 Å of vacuum between its images, keeping its symmetry, and wasn't tested for distortions or unstable vibrations. Its cell is converged to about 0.3% by its stress, with any steps made between relaxations in fixed cells.", "The space group and the ground state are the bulk crystal's, as are the sizes of the errors in the later notes, though their warnings about the method hold for the layer too.", "The remaining notes are on the crystal's structure and ground state.", "A crystal with this formula and space group has been made, but this one began from another, predicted structure, and needn't have the same arrangement of atoms."], "caution": "Some of these results are doubtful; see the notes after them.", "structure": {"free_layer": {"layer_group_in_its_standard_setting": "p2_1/m11", "cell": {"a": 3.418, "b": 9.859, "gamma": 90.0}, "columns": ["element", "x", "y", "height_Å", "moment_within_its_sphere_μB"], "atoms": [["Nb", 0.75, 0.9411, -0.951, 0.09], ["Nb", 0.25, 0.3732, -0.004, 0.15], ["Nb", 0.75, 0.6268, 0.004, 0.15], ["Nb", 0.25, 0.0589, 0.951, 0.09], ["Se", 0.75, 0.4432, -1.8, 0.01], ["Se", 0.25, 0.7518, -1.703, 0.0], ["Se", 0.25, 0.1301, -1.536, 0.0], ["Se", 0.75, 0.8699, 1.536, 0.0], ["Se", 0.75, 0.2482, 1.703, 0.0], ["Se", 0.25, 0.5568, 1.8, 0.01]], "relaxed_in": "r²SCAN+rVV10"}, "bulk_crystal": {"cell": {"a": 7.589, "b": 3.413, "c": 8.839, "beta": 106.26}, "sites": [["Nb", "2e", 0.0323, 0.25, 0.3832], ["Nb", "2e", 0.6259, 0.25, 0.1277], ["Se", "2e", 0.0944, 0.25, 0.8507], ["Se", "2e", 0.6136, 0.25, 0.836], ["Se", "2e", 0.7278, 0.25, 0.4602]], "relaxed_in": "r²SCAN+rVV10", "starting_structure": "a calculated one from the Alexandria database"}}, "values": {"exfoliation_energy_meV_per_Å2": 24.2, "exfoliation_energy_meV_per_atom": 82, "exfoliation_energy_from_a_better_stacking_meV_per_Å2": 33.6, "layer_band_gap_eV": 0.0, "layer_states_at_fermi_level_per_eV_per_atom": 0.3, "layer_work_function_eV": 4.84, "layer_magnetic_order": "ferromagnetic", "layer_net_moment_μB_per_formula_unit": 0.38, "layer_thickness_between_outermost_nuclei_Å": 3.6, "layer_strain_when_freed_percent": {"least": -0.5, "greatest": 0.2}, "layer_spacing_in_the_crystal_Å": 6.5, "shortest_contact_between_layers_Å": 3.61}, "ground_state": {"method": "r²SCAN+rVV10", "program": "dft", "energy_above_hull_meV_per_atom": 81, "magnetic_order": "ferromagnetic", "kind_of_order_is_decided_in_this_method": false}, "notes_on_the_results": {"notes": ["By an estimate from runs of rigid layers, the crystal would gain 9.4 meV/Å² by sliding its layers to another stacking.", "The remaining notes are on the crystal's structure and ground state.", "Another structure of this formula, a measured one (COD 2107255) in space group P2_1/m too but with its atoms arranged differently, lies 52 meV per atom below the crystal.", "The magnetic order is undecided, since the lowest states are too close to rank with confidence. DFT often gives a metal weak moments that the real one lacks, so this one's may not be real."]}, "run_times": {"this_property": ["r²SCAN+rVV10 single point, 56 runs (10 atoms, spin-polarised): from 17 s (96 k-points, cell with vacuum) to 2.4 min (960 k-points) on 16 vCPUs (AMD EPYC), summing to 78 min.", "r²SCAN+rVV10 relaxation in a fixed cell, 4 runs (10 atoms, 96 k-points, spin-polarised, cell with vacuum): from 25 s (6 steps) to 33 s (5 steps) on 16 vCPUs (AMD EPYC), summing to 1.9 min.", "r²SCAN+rVV10 single point with band energies (10 atoms, 96 k-points, bands at 137 k-points, spin-polarised, cell with vacuum): 44 s on 16 vCPUs (AMD EPYC).", "Together these used 21 vCPU-hours."]}}